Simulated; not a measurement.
{"series": "Core levels after adsorption of trimethylsilyl compounds, Me3SiX, on amorphous HfO₂ with 6.7 F per nm²", "what_changes": "the group X", "about": "These values are gathered from the members' own records, and the series may have further members that aren't given here. A pair of members is compared in the methods that have both. The methods disagree on it if two put it in opposite orders, each by more than any stated margin, and it's otherwise too close to tell if one is within that margin. Signs are counted likewise. A percentage is null where the mean size is within the margin. Agreement between methods doesn't show that they're right.", "quantities": [{"quantity": "Si 2p3/2 binding energy from the clean face's vacuum level, in eV", "methods_and_checks": ["Plane-wave PAW DFT in VASP 6.6.1, as the difference of total energies with and without a core hole, corrected on a surface for the hole's periodic images. Each functional takes the same structure, which r²SCAN+rVV10 in our DFT code relaxed, mostly from a learned potential's proposal. Each element's binding energies are tied to one measured line, so the functionals' agreement on their size shows little, and it's their changes between members that test them. The runs have a frozen core, and on our test molecules r²SCAN's 2p shifts of Al, Si, P and S were on average 6 to 7% larger than all-electron PySCF's, by up to 0.6 eV, and some metals' were off by as large a share or more. A small shift whose initial- and final-state parts nearly cancel can be off by a larger one. A member with unlike atoms of an element gives the sort that its note names. Unless the quantity names an element, that atom can be of another element from one member to the next, as the one that binds comes first. Outside metals each face has its own zero, its vacuum level, so a change of binding energy between faces includes that of their potentials, and spectra wouldn't show it as it stands. Members can differ in their site and coverage, and their own records have the known errors."], "members": [{"member": "SiHMe3", "note": "2p3/2 of Si in SiHMe3, bonded to H and 3 C; its sort is unchecked against measurements", "r²SCAN": 106.36, "HSE06": 106.42, "PBEsol": 106.29}, {"member": "SiMe3Cl", "note": "2p3/2 of Si in SiMe3Cl, bonded to 3 C and Cl; its sort is unchecked against measurements", "r²SCAN": 107.23, "HSE06": 107.29, "PBEsol": 107.12}, {"member": "SiMe3(NMe2)", "note": "2p3/2 of Si in SiMe3(NMe2), bonded to N and 3 C; its sort is unchecked against measurements", "r²SCAN": 106.57, "HSE06": 106.62, "PBEsol": 106.49}, {"member": "SiMe3(NHSiMe3)", "note": "2p3/2 of Si in SiMe3(NHSiMe3), bonded to N and 3 C; its sort is unchecked against measurements", "r²SCAN": 106.33, "HSE06": 106.37, "PBEsol": 106.28}], "agreement": {"margin": 0.1, "all methods": {"on_each_member's_sign": {"agree": 4, "disagree": 0}, "on_each_pair's_order": {"agree": 5, "disagree": 0, "too_close_to_tell": 1}}, "HSE06 against r²SCAN": {"on_each_member's_sign": {"agree": 4, "disagree": 0}, "on_each_pair's_order": {"agree": 5, "disagree": 0, "too_close_to_tell": 1}, "mean_difference": 0.0525, "mean_absolute_difference_as_percent_of_the_mean_size": 0.0, "mean_absolute_difference_in_changes_between_members_as_percent_of_their_mean_size": 2.4}, "PBEsol against r²SCAN": {"on_each_member's_sign": {"agree": 4, "disagree": 0}, "on_each_pair's_order": {"agree": 5, "disagree": 0, "too_close_to_tell": 1}, "mean_difference": -0.0775, "mean_absolute_difference_as_percent_of_the_mean_size": 0.1, "mean_absolute_difference_in_changes_between_members_as_percent_of_their_mean_size": 6.5}}}, {"quantity": "shift of the named atom's line from the free molecule's, in eV", "methods_and_checks": ["Plane-wave PAW DFT in VASP 6.6.1, as the difference of total energies with and without a core hole, corrected on a surface for the hole's periodic images. Each functional takes the same structure, which r²SCAN+rVV10 in our DFT code relaxed, mostly from a learned potential's proposal. Each element's binding energies are tied to one measured line, so the functionals' agreement on their size shows little, and it's their changes between members that test them. The runs have a frozen core, and on our test molecules r²SCAN's 2p shifts of Al, Si, P and S were on average 6 to 7% larger than all-electron PySCF's, by up to 0.6 eV, and some metals' were off by as large a share or more. A small shift whose initial- and final-state parts nearly cancel can be off by a larger one. A member with unlike atoms of an element gives the sort that its note names. Unless the quantity names an element, that atom can be of another element from one member to the next, as the one that binds comes first. Outside metals each face has its own zero, its vacuum level, so a change of binding energy between faces includes that of their potentials, and spectra wouldn't show it as it stands. Members can differ in their site and coverage, and their own records have the known errors."], "members": [{"member": "SiHMe3", "note": "2p3/2 of Si in SiHMe3, bonded to H and 3 C; counted from free SiHMe3's Si bonded to H and 3 C; its sort is unchecked against measurements", "r²SCAN": 0.39, "HSE06": 0.44, "PBEsol": 0.3}, {"member": "SiMe3Cl", "note": "2p3/2 of Si in SiMe3Cl, bonded to 3 C and Cl; counted from free SiMe3Cl's Si bonded to 3 C and Cl; its sort is unchecked against measurements", "r²SCAN": 0.31, "HSE06": 0.34, "PBEsol": 0.23}, {"member": "SiMe3(NMe2)", "note": "2p3/2 of Si in SiMe3(NMe2), bonded to N and 3 C; counted from free SiMe3(NMe2)'s Si bonded to N and 3 C; its sort is unchecked against measurements", "r²SCAN": 0.71, "HSE06": 0.74, "PBEsol": 0.64}, {"member": "SiMe3(NHSiMe3)", "note": "2p3/2 of Si in SiMe3(NHSiMe3), bonded to N and 3 C; counted from free SiMe3(NHSiMe3)'s Si bonded to N and 3 C; its sort is unchecked against measurements", "r²SCAN": 0.43, "HSE06": 0.46, "PBEsol": 0.39}], "agreement": {"margin": 0.1, "all methods": {"on_each_member's_sign": {"agree": 4, "disagree": 0}, "on_each_pair's_order": {"agree": 4, "disagree": 0, "too_close_to_tell": 2}}, "HSE06 against r²SCAN": {"on_each_member's_sign": {"agree": 4, "disagree": 0}, "on_each_pair's_order": {"agree": 4, "disagree": 0, "too_close_to_tell": 2}, "mean_difference": 0.035, "mean_absolute_difference_as_percent_of_the_mean_size": 7.6, "mean_absolute_difference_in_changes_between_members_as_percent_of_their_mean_size": 4.8}, "PBEsol against r²SCAN": {"on_each_member's_sign": {"agree": 4, "disagree": 0}, "on_each_pair's_order": {"agree": 4, "disagree": 0, "too_close_to_tell": 2}, "mean_difference": -0.07, "mean_absolute_difference_as_percent_of_the_mean_size": 15.2, "mean_absolute_difference_in_changes_between_members_as_percent_of_their_mean_size": 12.9}}}, {"quantity": "C 1s binding energy from the clean face's vacuum level, in eV", "methods_and_checks": ["Plane-wave PAW DFT in VASP 6.6.1, as the difference of total energies with and without a core hole, corrected on a surface for the hole's periodic images. Each functional takes the same structure, which r²SCAN+rVV10 in our DFT code relaxed, mostly from a learned potential's proposal. Each element's binding energies are tied to one measured line, so the functionals' agreement on their size shows little, and it's their changes between members that test them. The runs have a frozen core, and on our test molecules r²SCAN's 2p shifts of Al, Si, P and S were on average 6 to 7% larger than all-electron PySCF's, by up to 0.6 eV, and some metals' were off by as large a share or more. A small shift whose initial- and final-state parts nearly cancel can be off by a larger one. A member with unlike atoms of an element gives the sort that its note names. Unless the quantity names an element, that atom can be of another element from one member to the next, as the one that binds comes first. Outside metals each face has its own zero, its vacuum level, so a change of binding energy between faces includes that of their potentials, and spectra wouldn't show it as it stands. Members can differ in their site and coverage, and their own records have the known errors."], "members": [{"member": "SiHMe3", "note": "1s of C in SiHMe3, bonded to 3 H and Si; its sort is unchecked against measurements", "r²SCAN": 289.89, "HSE06": 289.93, "PBEsol": 289.86}, {"member": "SiMe3Cl", "note": "1s of C in SiMe3Cl, bonded to 3 H and Si; its sort is unchecked against measurements", "r²SCAN": 290.46, "HSE06": 290.51, "PBEsol": 290.44}, {"member": "SiMe3(NMe2)", "note": "1s of C in SiMe3(NMe2), bonded to 3 H and N; its sort is unchecked against measurements", "r²SCAN": 291.39, "HSE06": 291.44, "PBEsol": 291.3}, {"member": "SiMe3(NHSiMe3)", "note": "1s of C in SiMe3(NHSiMe3), bonded to 3 H and Si; its sort is unchecked against measurements", "r²SCAN": 289.82, "HSE06": 289.87, "PBEsol": 289.84}], "agreement": {"margin": 0.1, "all methods": {"on_each_member's_sign": {"agree": 4, "disagree": 0}, "on_each_pair's_order": {"agree": 5, "disagree": 0, "too_close_to_tell": 1}}, "HSE06 against r²SCAN": {"on_each_member's_sign": {"agree": 4, "disagree": 0}, "on_each_pair's_order": {"agree": 5, "disagree": 0, "too_close_to_tell": 1}, "mean_difference": 0.0475, "mean_absolute_difference_as_percent_of_the_mean_size": 0.0, "mean_absolute_difference_in_changes_between_members_as_percent_of_their_mean_size": 0.6}, "PBEsol against r²SCAN": {"on_each_member's_sign": {"agree": 4, "disagree": 0}, "on_each_pair's_order": {"agree": 5, "disagree": 0, "too_close_to_tell": 1}, "mean_difference": -0.03, "mean_absolute_difference_as_percent_of_the_mean_size": 0.0, "mean_absolute_difference_in_changes_between_members_as_percent_of_their_mean_size": 6.4}}}, {"quantity": "shift from the substrate's own line, of a surface atom that the species has changed, in eV", "methods_and_checks": ["Plane-wave PAW DFT in VASP 6.6.1, as the difference of total energies with and without a core hole, corrected on a surface for the hole's periodic images. Each functional takes the same structure, which r²SCAN+rVV10 in our DFT code relaxed, mostly from a learned potential's proposal. Each element's binding energies are tied to one measured line, so the functionals' agreement on their size shows little, and it's their changes between members that test them. The runs have a frozen core, and on our test molecules r²SCAN's 2p shifts of Al, Si, P and S were on average 6 to 7% larger than all-electron PySCF's, by up to 0.6 eV, and some metals' were off by as large a share or more. A small shift whose initial- and final-state parts nearly cancel can be off by a larger one. A member with unlike atoms of an element gives the sort that its note names. Unless the quantity names an element, that atom can be of another element from one member to the next, as the one that binds comes first. Outside metals each face has its own zero, its vacuum level, so a change of binding energy between faces includes that of their potentials, and spectra wouldn't show it as it stands. Members can differ in their site and coverage, and their own records have the known errors."], "members": [{"member": "SiHMe3", "note": "4f7/2 of surface Hf bonded to 5 O, F and H; its sort is unchecked against measurements", "r²SCAN": 0.62, "HSE06": 0.64, "PBEsol": 0.57}, {"member": "SiMe3Cl", "note": "4f7/2 of surface Hf bonded to 5 O and F, and to Cl of the species; its sort is unchecked against measurements", "r²SCAN": 0.69, "HSE06": 0.71, "PBEsol": 0.64}, {"member": "SiMe3(NMe2)", "note": "4f7/2 of surface Hf bonded to 5 O and F, and to N of the species; its sort is unchecked against measurements", "r²SCAN": 0.65, "HSE06": 0.67, "PBEsol": 0.59}, {"member": "SiMe3(NHSiMe3)", "note": "4f7/2 of surface Hf bonded to 3 O and 4 F, and to N of the species; its sort is unchecked against measurements", "r²SCAN": 0.73, "HSE06": 0.77, "PBEsol": 0.67}], "agreement": {"margin": 0.1, "all methods": {"on_each_member's_sign": {"agree": 4, "disagree": 0}, "on_each_pair's_order": {"agree": 0, "disagree": 0, "too_close_to_tell": 6}}, "HSE06 against r²SCAN": {"on_each_member's_sign": {"agree": 4, "disagree": 0}, "on_each_pair's_order": {"agree": 1, "disagree": 0, "too_close_to_tell": 5}, "mean_difference": 0.025, "mean_absolute_difference_as_percent_of_the_mean_size": 3.7, "mean_absolute_difference_in_changes_between_members_as_percent_of_their_mean_size": null}, "PBEsol against r²SCAN": {"on_each_member's_sign": {"agree": 4, "disagree": 0}, "on_each_pair's_order": {"agree": 0, "disagree": 0, "too_close_to_tell": 6}, "mean_difference": -0.055, "mean_absolute_difference_as_percent_of_the_mean_size": 8.2, "mean_absolute_difference_in_changes_between_members_as_percent_of_their_mean_size": null}}}, {"quantity": "N 1s binding energy from the clean face's vacuum level, in eV", "methods_and_checks": ["Plane-wave PAW DFT in VASP 6.6.1, as the difference of total energies with and without a core hole, corrected on a surface for the hole's periodic images. Each functional takes the same structure, which r²SCAN+rVV10 in our DFT code relaxed, mostly from a learned potential's proposal. Each element's binding energies are tied to one measured line, so the functionals' agreement on their size shows little, and it's their changes between members that test them. The runs have a frozen core, and on our test molecules r²SCAN's 2p shifts of Al, Si, P and S were on average 6 to 7% larger than all-electron PySCF's, by up to 0.6 eV, and some metals' were off by as large a share or more. A small shift whose initial- and final-state parts nearly cancel can be off by a larger one. A member with unlike atoms of an element gives the sort that its note names. Unless the quantity names an element, that atom can be of another element from one member to the next, as the one that binds comes first. Outside metals each face has its own zero, its vacuum level, so a change of binding energy between faces includes that of their potentials, and spectra wouldn't show it as it stands. Members can differ in their site and coverage, and their own records have the known errors."], "members": [{"member": "SiMe3(NMe2)", "note": "1s of N in SiMe3(NMe2), bonded to 2 C and Si, and to Hf of the surface; its sort is unchecked against measurements", "r²SCAN": 404.86, "HSE06": 404.96, "PBEsol": 404.92}, {"member": "SiMe3(NHSiMe3)", "note": "1s of N in SiMe3(NHSiMe3), bonded to H and 2 Si, and to Hf of the surface; its sort is unchecked against measurements", "r²SCAN": 404.03, "HSE06": 404.11, "PBEsol": 404.05}], "agreement": {"margin": 0.1, "all methods": {"on_each_member's_sign": {"agree": 2, "disagree": 0}, "on_each_pair's_order": {"agree": 1, "disagree": 0}}, "HSE06 against r²SCAN": {"on_each_member's_sign": {"agree": 2, "disagree": 0}, "on_each_pair's_order": {"agree": 1, "disagree": 0}, "mean_difference": 0.09, "mean_absolute_difference_as_percent_of_the_mean_size": 0.0, "mean_absolute_difference_in_changes_between_members_as_percent_of_their_mean_size": 2.4}, "PBEsol against r²SCAN": {"on_each_member's_sign": {"agree": 2, "disagree": 0}, "on_each_pair's_order": {"agree": 1, "disagree": 0}, "mean_difference": 0.04, "mean_absolute_difference_as_percent_of_the_mean_size": 0.0, "mean_absolute_difference_in_changes_between_members_as_percent_of_their_mean_size": 4.8}}}]}